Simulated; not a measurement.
{"formula": "CsTl2AsCl6", "space_group": "R-3", "property": "spin–orbit splittings at the band edges", "method": {"name": "r²SCAN with spin–orbit coupling", "program": "dft", "known_error": "In our tests on 11 semiconductors with no atom heavier than tellurium, r²SCAN's split-off energies were typically 5% under the measured ones (in Carrier and Wei, arXiv:cond-mat/0403409), while its gaps are usually too narrow, and its spin splittings have had only one test against measurement (Sakano et al., arXiv:1205.3005)."}, "notes": ["The bands, and so the gap, were made self-consistent with spin–orbit coupling, with no atom moved.", "The crystal has an inversion, which with time reversal keeps every level twofold, so no band's spins are split.", "Coordinates of k are in the reciprocal axes of the conventional cell.", "The remaining notes are on the crystal's structure and ground state.", "Without spin–orbit coupling, the gap in r²SCAN+rVV10 of a halide of Tl or Pb is typically about 10% too narrow.", "With spin–orbit coupling a gap in r²SCAN+rVV10 is usually too narrow, so it needn't be nearer the real one than the gap without."], "structure": {"cell": {"a": 8.219, "c": 16.764}, "sites": [["Cs", "3a", 0, 0, 0], ["Tl", "6c", 0, 0, 0.2697], ["As", "3b", 0, 0, 0.5], ["Cl", "18f", 0.0153, 0.2548, 0.5866]], "relaxed_in": "r²SCAN+rVV10", "starting_structure": "a calculated one from the Alexandria database"}, "values": {"r²SCAN_gap_without_the_coupling_eV": 3.67, "r²SCAN_gap_with_the_coupling_eV": 3.51, "valence_top_at": "zone-boundary point k = (0, 0, 1.5)", "conduction_bottom_at": "zone-boundary point k = (0.5, 0, 0.5)", "valence_spin_splitting_meV": 0, "valence_spin_splitting_coefficient_α_eV_Å": 0, "conduction_spin_splitting_meV": 0, "conduction_spin_splitting_coefficient_α_eV_Å": 0}, "ground_state": {"method": "r²SCAN+rVV10", "program": "dft", "energy_above_hull_meV_per_atom": 87, "magnetic_order": "none"}, "notes_on_the_results": {"notes": ["Without the coupling, the conduction edge at the zone-boundary point k = (0.5, 0, 0.5) has three levels within 366 meV. With it, the second pair of levels there lies 255 meV higher than the first, and the third 511 meV higher. The closest fit to one threefold level has a split-off energy of 299 meV. That doesn't count as a value, since levels so far apart may be unrelated, and fit by chance.", "Without the coupling, the valence edge isn't a threefold level that lies clear of the other bands, so it gets no split-off energy.", "The remaining notes are on the crystal's structure and ground state.", "The crystal's relaxation began in space group R3 with 10 atoms in the primitive cell, and ended within 0.03 Å of the higher symmetry of space group R-3."]}, "run_times": {"this_property": ["r²SCAN single point, 2 runs (10 atoms): 8 s (32 k-points) and 14 s (5×5×5 k-mesh) on 4 vCPUs (Intel Xeon).", "r²SCAN single point with band energies, 2 runs (10 atoms, 32 k-points): 9 s (bands at 26 k-points) and 21 s (bands at 48 k-points) on 4 vCPUs.", "r²SCAN+SOC single point with band energies (10 atoms, 32 k-points, with a search for the band edges over many further k-points): 10 s on 16 vCPUs (Intel Xeon).", "Together these used 6.1 vCPU-minutes."]}}